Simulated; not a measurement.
{"material": "amorphous Sc₀.₉Al₀.₁O₁.₅ on GaN", "family": "amorphous insulators on GaN and silicon carbide", "design": {"channel": "GaN", "host": "Sc", "guest": "Al", "share": 0.1, "nitrogen": 0}, "what": "one periodic stack of amorphous Sc₀.₉Al₀.₁O₁.₅ and GaN(0001), with two interfaces", "formula": "Al5Ga120Sc41H18N120O78", "method": "Quenched from the melt with the learned potential PET-MAD, and partly relaxed in r²SCAN with the channel's inner planes held. The barriers use this stack's line-up, HSE06 edges for the channel, and dielectric-dependent PBE0 edges for the vibrating glass. The channel is two mirrored halves, whose backs are capped with hydrogen and face each other across a gap.", "check_against_measurements": {"summary": "Barriers for holes were compared with 18 photoemission values from three groups, mostly of simple oxides on GaN. A change of insulator within one group's values was 0.63 eV off, against 1.03 eV for predicting no change, but among the metal oxides alone it was hardly better than predicting no change. Barriers for electrons failed the same check (1.6 eV off, no better than no change), and oxynitrides, the interface's own dipole and the other properties are unchecked.", "properties": {"barrier for holes": {"bar": "missed, with an error in a change of 0.63 eV, where 0.5 was allowed and predicting no change gives 1.03", "least_change_taken_as_resolved": "0.65 eV"}}, "failed": {"barrier for electrons": "an error in a change of 1.63 eV, against a bar of 0.50 and 1.60 for predicting no change"}}, "known_limit": "Against 12 measured cases on GaN and SiC, ten of this method's conduction edges were within about 0.8 eV, as often high as low. MgO's was about 3 eV too low, and that of an oxide of Al and Ti 1.5 eV too high. So a change in the barrier for electrons between insulators was no better than predicting none.", "caveats": ["By our own rule, a cell is partly crystallised if its cations' strongest Bragg peak is over half a perfect crystal's. Glassy ones have 0.15 to 0.4 of it, and some lie between.", "The hybrid's gaps of these glasses can miss those of real films by about 2 eV either way. Silica's is 9.9 eV against a measured 8.9 (Afanas'ev and Stesmans, 2000), and MgO's barriers on GaN are 2.3 eV for holes and 0.1 for electrons, against a measured 1.2 and 2.8 (Supardan and colleagues, 2019)."], "quench_ps": 14.1, "partly_crystallised": false, "strongest_bragg_peak_of_the_cations": 0.26, "barriers_ev": {"electrons": 1.768, "holes": 1.035}, "r2scan_gap_at_one_k_point_ev": 2.414, "largest_force_left_ev_angstrom": 0.094, "structure_from_learned_potential": {"lattice_angstrom": [[9.567, 5.524, 0.0], [-9.567, 5.524, 0.0], [0.0, 0.0, 46.625]], "sites_fractional": [["Ga", 0.0042, 0.5039, 0.6018], ["Ga", 0.1685, 0.8345, 0.6012], ["Ga", 0.0018, 0.0023, 0.6031], ["Ga", 0.1694, 0.3355, 0.603], ["Ga", 0.3347, 0.6675, 0.6013], ["Ga", 0.3372, 0.172, 0.6017], ["Ga", 0.5018, 0.4993, 0.6014], ["Ga", 0.67, 0.8358, 0.6016], ["Ga", 0.5049, 0.9996, 0.6015], ["Ga", 0.6704, 0.3351, 0.6001], ["Ga", 0.838, 0.6698, 0.6018], ["Ga", 0.836, 0.167, 0.6019], ["N", 0.1697, 0.669, 0.5876], ["N", 0.3371, 0.0033, 0.5887], ["N", 0.1685, 0.1687, 0.5888], ["N", 0.3352, 0.4993, 0.5881], ["N", 0.5023, 0.8326, 0.5877], ["N", 0.5031, 0.3352, 0.5875], ["N", 0.669, 0.6674, 0.5885], ["N", 0.8349, 0.0011, 0.5879], ["N", 0.6698, 0.1673, 0.5878], ["N", 0.8383, 0.5041, 0.5875], ["N", 0.0026, 0.8368, 0.5882], ["N", 0.0032, 0.3352, 0.5887], ["Ga", 0.167, 0.6669, 0.5459], ["Ga", 0.3339, 0.0006, 0.5464], ["Ga", 0.1666, 0.1669, 0.5466], ["Ga", 0.3332, 0.4995, 0.5462], ["Ga", 0.5003, 0.8331, 0.546], ["Ga", 0.5002, 0.3335, 0.5458], ["Ga", 0.667, 0.6668, 0.5463], ["Ga", 0.8337, 0.0002, 0.5462], ["Ga", 0.6672, 0.1665, 0.546], ["Ga", 0.8345, 0.501, 0.5459], ["Ga", 0.0003, 0.8341, 0.5463], ["Ga", 0.0006, 0.3336, 0.5465], ["N", 0.0, 0.5, 0.5323], ["N", 0.1667, 0.8333, 0.5323], ["N", 0.0, 0.0, 0.5323], ["N", 0.1667, 0.3333, 0.5323], ["N", 0.3333, 0.6667, 0.5323], ["N", 0.3333, 0.1667, 0.5323], ["N", 0.5, 0.5, 0.5323], ["N", 0.6667, 0.8333, 0.5323], ["N", 0.5, 0.0, 0.5323], ["N", 0.6667, 0.3333, 0.5323], ["N", 0.8333, 0.6667, 0.5323], ["N", 0.8333, 0.1667, 0.5323], ["Ga", 0.0, 0.5, 0.4904], ["Ga", 0.1667, 0.8333, 0.4904], ["Ga", 0.0, 0.0, 0.4904], ["Ga", 0.1667, 0.3333, 0.4904], ["Ga", 0.3333, 0.6667, 0.4904], ["Ga", 0.3333, 0.1667, 0.4904], ["Ga", 0.5, 0.5, 0.4904], ["Ga", 0.6667, 0.8333, 0.4904], ["Ga", 0.5, 0.0, 0.4904], ["Ga", 0.6667, 0.3333, 0.4904], ["Ga", 0.8333, 0.6667, 0.4904], ["Ga", 0.8333, 0.1667, 0.4904], ["N", 0.1667, 0.6667, 0.4766], ["N", 0.3333, 1.0, 0.4766], ["N", 0.1667, 0.1667, 0.4766], ["N", 0.3333, 0.5, 0.4766], ["N", 0.5, 0.8333, 0.4766], ["N", 0.5, 0.3333, 0.4766], ["N", 0.6667, 0.6667, 0.4766], ["N", 0.8333, 1.0, 0.4766], ["N", 0.6667, 0.1667, 0.4766], ["N", 0.8333, 0.5, 0.4766], ["N", 0.0, 0.8333, 0.4766], ["N", 1.0, 0.3333, 0.4766], ["Ga", 0.1667, 0.6667, 0.4347], ["Ga", 0.3333, 1.0, 0.4347], ["Ga", 0.1667, 0.1667, 0.4347], ["Ga", 0.3333, 0.5, 0.4347], ["Ga", 0.5, 0.8333, 0.4347], ["Ga", 0.5, 0.3333, 0.4347], ["Ga", 0.6667, 0.6667, 0.4347], ["Ga", 0.8333, 1.0, 0.4347], ["Ga", 0.6667, 0.1667, 0.4347], ["Ga", 0.8333, 0.5, 0.4347], ["Ga", 0.0, 0.8333, 0.4347], ["Ga", 1.0, 0.3333, 0.4347], ["N", 0.0, 0.5, 0.4209], ["N", 0.1667, 0.8333, 0.4209], ["N", 0.0, 0.0, 0.4209], ["N", 0.1667, 0.3333, 0.4209], ["N", 0.3333, 0.6667, 0.4209], ["N", 0.3333, 0.1667, 0.4209], ["N", 0.5, 0.5, 0.4209], ["N", 0.6667, 0.8333, 0.4209], ["N", 0.5, 0.0, 0.4209], ["N", 0.6667, 0.3333, 0.4209], ["N", 0.8333, 0.6667, 0.4209], ["N", 0.8333, 0.1667, 0.4209], ["Ga", 0.0, 0.5, 0.379], ["Ga", 0.1667, 0.8333, 0.379], ["Ga", 0.0, 0.0, 0.379], ["Ga", 0.1667, 0.3333, 0.379], ["Ga", 0.3333, 0.6667, 0.379], ["Ga", 0.3333, 0.1667, 0.379], ["Ga", 0.5, 0.5, 0.379], ["Ga", 0.6667, 0.8333, 0.379], ["Ga", 0.5, 0.0, 0.379], ["Ga", 0.6667, 0.3333, 0.379], ["Ga", 0.8333, 0.6667, 0.379], ["Ga", 0.8333, 0.1667, 0.379], ["N", 0.1667, 0.6667, 0.3652], ["N", 0.3333, 1.0, 0.3652], ["N", 0.1667, 0.1667, 0.3652], ["N", 0.3333, 0.5, 0.3652], ["N", 0.5, 0.8333, 0.3652], ["N", 0.5, 0.3333, 0.3652], ["N", 0.6667, 0.6667, 0.3652], ["N", 0.8333, 1.0, 0.3652], ["N", 0.6667, 0.1667, 0.3652], ["N", 0.8333, 0.5, 0.3652], ["N", 0.0, 0.8333, 0.3652], ["N", 1.0, 0.3333, 0.3652], ["H", 0.3333, 1.0, 0.3433], ["H", 0.1667, 0.1667, 0.3433], ["H", 0.3333, 0.5, 0.3433], ["H", 0.5, 0.8333, 0.3433], ["H", 0.6667, 0.6667, 0.3433], ["H", 0.6667, 0.1667, 0.3433], ["H", 0.8333, 0.5, 0.3433], ["H", 0.0, 0.8333, 0.3433], ["H", 1.0, 0.3333, 0.3433], ["Ga", 0.9992, 0.5023, 0.9982], ["Ga", 0.1627, 0.8337, 0.0022], ["Ga", 0.9977, 0.9998, 0.0002], ["Ga", 0.1677, 0.3344, 0.0007], ["Ga", 0.3329, 0.6624, 0.0015], ["Ga", 0.3352, 0.1687, 0.9996], ["Ga", 0.4995, 0.4981, 0.9993], ["Ga", 0.6666, 0.8335, 0.9992], ["Ga", 0.4983, 0.9981, 0.0023], ["Ga", 0.6668, 0.3321, 0.9987], ["Ga", 0.8328, 0.668, 0.9992], ["Ga", 0.8324, 0.1668, 0.9998], ["N", 0.1663, 0.6665, 0.0139], ["N", 0.3321, 0.0014, 0.0142], ["N", 0.166, 0.1663, 0.0134], ["N", 0.3343, 0.4977, 0.0142], ["N", 0.4996, 0.831, 0.0142], ["N", 0.5021, 0.3343, 0.0135], ["N", 0.6644, 0.6654, 0.0133], ["N", 0.8323, 0.0011, 0.0136], ["N", 0.6666, 0.1662, 0.0137], ["N", 0.8317, 0.5, 0.0127], ["N", 0.997, 0.8341, 0.0144], ["N", 0.9993, 0.3334, 0.0132], ["Ga", 0.1662, 0.666, 0.0557], ["Ga", 0.3332, 0.0007, 0.056], ["Ga", 0.1667, 0.1665, 0.0555], ["Ga", 0.3339, 0.4995, 0.056], ["Ga", 0.5006, 0.8328, 0.0559], ["Ga", 0.5007, 0.3338, 0.0553], ["Ga", 0.6664, 0.6664, 0.0552], ["Ga", 0.8332, 0.0002, 0.0555], ["Ga", 0.6673, 0.1674, 0.0557], ["Ga", 0.8332, 0.5, 0.0549], ["Ga", 0.999, 0.8333, 0.056], ["Ga", 0.9999, 0.3335, 0.0553], ["N", 0.0, 0.5, 0.0694], ["N", 0.1667, 0.8333, 0.0694], ["N", 0.0, 0.0, 0.0694], ["N", 0.1667, 0.3333, 0.0694], ["N", 0.3333, 0.6667, 0.0694], ["N", 0.3333, 0.1667, 0.0694], ["N", 0.5, 0.5, 0.0694], ["N", 0.6667, 0.8333, 0.0694], ["N", 0.5, 0.0, 0.0694], ["N", 0.6667, 0.3333, 0.0694], ["N", 0.8333, 0.6667, 0.0694], ["N", 0.8333, 0.1667, 0.0694], ["Ga", 0.0, 0.5, 0.1114], ["Ga", 0.1667, 0.8333, 0.1114], ["Ga", 0.0, 0.0, 0.1114], ["Ga", 0.1667, 0.3333, 0.1114], ["Ga", 0.3333, 0.6667, 0.1114], ["Ga", 0.3333, 0.1667, 0.1114], ["Ga", 0.5, 0.5, 0.1114], ["Ga", 0.6667, 0.8333, 0.1114], ["Ga", 0.5, 0.0, 0.1114], ["Ga", 0.6667, 0.3333, 0.1114], ["Ga", 0.8333, 0.6667, 0.1114], ["Ga", 0.8333, 0.1667, 0.1114], ["N", 0.1667, 0.6667, 0.1251], ["N", 0.3333, 1.0, 0.1251], ["N", 0.1667, 0.1667, 0.1251], ["N", 0.3333, 0.5, 0.1251], ["N", 0.5, 0.8333, 0.1251], ["N", 0.5, 0.3333, 0.1251], ["N", 0.6667, 0.6667, 0.1251], ["N", 0.8333, 1.0, 0.1251], ["N", 0.6667, 0.1667, 0.1251], ["N", 0.8333, 0.5, 0.1251], ["N", 0.0, 0.8333, 0.1251], ["N", 1.0, 0.3333, 0.1251], ["Ga", 0.1667, 0.6667, 0.1671], ["Ga", 0.3333, 1.0, 0.1671], ["Ga", 0.1667, 0.1667, 0.1671], ["Ga", 0.3333, 0.5, 0.1671], ["Ga", 0.5, 0.8333, 0.1671], ["Ga", 0.5, 0.3333, 0.1671], ["Ga", 0.6667, 0.6667, 0.1671], ["Ga", 0.8333, 1.0, 0.1671], ["Ga", 0.6667, 0.1667, 0.1671], ["Ga", 0.8333, 0.5, 0.1671], ["Ga", 0.0, 0.8333, 0.1671], ["Ga", 1.0, 0.3333, 0.1671], ["N", 0.0, 0.5, 0.1808], ["N", 0.1667, 0.8333, 0.1808], ["N", 0.0, 0.0, 0.1808], ["N", 0.1667, 0.3333, 0.1808], ["N", 0.3333, 0.6667, 0.1808], ["N", 0.3333, 0.1667, 0.1808], ["N", 0.5, 0.5, 0.1808], ["N", 0.6667, 0.8333, 0.1808], ["N", 0.5, 0.0, 0.1808], ["N", 0.6667, 0.3333, 0.1808], ["N", 0.8333, 0.6667, 0.1808], ["N", 0.8333, 0.1667, 0.1808], ["Ga", 0.0, 0.5, 0.2228], ["Ga", 0.1667, 0.8333, 0.2228], ["Ga", 0.0, 0.0, 0.2228], ["Ga", 0.1667, 0.3333, 0.2228], ["Ga", 0.3333, 0.6667, 0.2228], ["Ga", 0.3333, 0.1667, 0.2228], ["Ga", 0.5, 0.5, 0.2228], ["Ga", 0.6667, 0.8333, 0.2228], ["Ga", 0.5, 0.0, 0.2228], ["Ga", 0.6667, 0.3333, 0.2228], ["Ga", 0.8333, 0.6667, 0.2228], ["Ga", 0.8333, 0.1667, 0.2228], ["N", 0.1667, 0.6667, 0.2365], ["N", 0.3333, 1.0, 0.2365], ["N", 0.1667, 0.1667, 0.2365], ["N", 0.3333, 0.5, 0.2365], ["N", 0.5, 0.8333, 0.2365], ["N", 0.5, 0.3333, 0.2365], ["N", 0.6667, 0.6667, 0.2365], ["N", 0.8333, 1.0, 0.2365], ["N", 0.6667, 0.1667, 0.2365], ["N", 0.8333, 0.5, 0.2365], ["N", 0.0, 0.8333, 0.2365], ["N", 1.0, 0.3333, 0.2365], ["H", 0.3333, 1.0, 0.2584], ["H", 0.1667, 0.1667, 0.2584], ["H", 0.3333, 0.5, 0.2584], ["H", 0.5, 0.8333, 0.2584], ["H", 0.6667, 0.6667, 0.2584], ["H", 0.6667, 0.1667, 0.2584], ["H", 0.8333, 0.5, 0.2584], ["H", 0.0, 0.8333, 0.2584], ["H", 1.0, 0.3333, 0.2584], ["Sc", 0.1712, 0.169, 0.9374], ["Sc", 0.4846, 0.0817, 0.7847], ["O", 0.9951, 0.8371, 0.6917], ["O", 0.8512, 0.5101, 0.6861], ["O", 0.2957, 0.9741, 0.8597], ["O", 0.6714, 0.6576, 0.6889], ["O", 0.5184, 0.8869, 0.8607], ["Sc", 0.1383, 0.0137, 0.7132], ["O", 0.4868, 0.9805, 0.9624], ["O", 0.998, 0.3547, 0.6893], ["Sc", 0.6336, 0.1261, 0.9386], ["Sc", 0.3158, 0.8159, 0.947], ["O", 0.9785, 0.6908, 0.909], ["O", 0.0086, 0.1837, 0.9143], ["O", 0.144, 0.1555, 0.8581], ["O", 0.7441, 0.7551, 0.7954], ["O", 0.0884, 0.7009, 0.8095], ["O", 0.3339, 0.6572, 0.9613], ["O", 0.504, 0.493, 0.6421], ["Sc", 0.216, 0.6766, 0.7809], ["O", 0.1426, 0.65, 0.6954], ["Al", 0.5013, 0.8775, 0.823], ["O", 0.1592, 0.8327, 0.9623], ["O", 0.9555, 0.5585, 0.8631], ["O", 0.5051, 0.6474, 0.9077], ["O", 0.0285, 0.9066, 0.8057], ["Sc", 0.1016, 0.6243, 0.8943], ["O", 0.4808, 0.0423, 0.7439], ["O", 0.316, 0.097, 0.8019], ["Sc", 0.6547, 0.9906, 0.67], ["Sc", 0.0124, 0.3446, 0.9403], ["O", 0.8436, 0.6774, 0.6421], ["O", 0.0136, 0.5114, 0.6416], ["O", 0.5761, 0.3066, 0.784], ["O", 0.7542, 0.8946, 0.8402], ["O", 0.6517, 0.4967, 0.9079], ["Sc", 0.4796, 0.4753, 0.8774], ["O", 0.6628, 0.6502, 0.8609], ["O", 0.6857, 0.8408, 0.96], ["O", 0.5213, 0.5169, 0.8141], ["Sc", 0.834, 0.004, 0.9337], ["O", 0.2752, 0.3287, 0.8022], ["O", 0.5014, 0.9883, 0.641], ["O", 0.1739, 0.84, 0.641], ["O", 0.8321, 0.0034, 0.6871], ["Sc", 0.2796, 0.1342, 0.8787], ["O", 0.6662, 0.8327, 0.6419], ["O", 0.5117, 0.8083, 0.6932], ["Sc", 0.587, 0.2144, 0.7172], ["O", 0.3135, 0.0035, 0.6982], ["O", 0.5422, 0.5664, 0.744], ["O", 0.3491, 0.1819, 0.6419], ["Sc", 0.0209, 0.6957, 0.668], ["O", 0.5014, 0.1455, 0.9106], ["O", 0.6446, 0.2988, 0.9593], ["Sc", 0.3131, 0.8549, 0.7259], ["O", 0.1773, 0.3471, 0.9601], ["Sc", 0.4455, 0.6498, 0.7226], ["Sc", 0.6804, 0.4996, 0.6627], ["Al", 0.6569, 0.5514, 0.7193], ["O", 0.8367, 0.1701, 0.6419], ["O", 0.9832, 0.0064, 0.6419], ["Al", 0.6294, 0.7011, 0.8263], ["O", 0.5656, 0.3839, 0.7005], ["O", 0.3598, 0.8738, 0.8035], ["O", 0.67, 0.9964, 0.91], ["Sc", 0.9623, 0.4831, 0.7187], ["Sc", 0.8303, 0.3296, 0.6631], ["O", 0.1676, 0.823, 0.7531], ["Sc", 0.3437, 0.0079, 0.6565], ["Sc", 0.0011, 0.4843, 0.8264], ["O", 0.1468, 0.4758, 0.9086], ["O", 0.808, 0.8294, 0.9096], ["Sc", 0.8158, 0.6138, 0.8825], ["O", 0.4998, 0.501, 0.9585], ["O", 0.1688, 0.1781, 0.6895], ["Sc", 0.6512, 0.8318, 0.8829], ["Sc", 0.6721, 0.6723, 0.9384], ["O", 0.8173, 0.5543, 0.7991], ["Sc", 0.2043, 0.9055, 0.8213], ["Al", 0.8734, 0.9122, 0.8117], ["Sc", 0.5003, 0.6668, 0.6616], ["O", 0.864, 0.3207, 0.803], ["O", 0.2916, 0.7939, 0.9055], ["Sc", 0.138, 0.1284, 0.7892], ["O", 0.3334, 0.6468, 0.6405], ["O", 0.335, 0.3306, 0.9098], ["Sc", 0.435, 0.9676, 0.8855], ["O", 0.9355, 0.0842, 0.8004], ["O", 0.4553, 0.2996, 0.858], ["Sc", 0.0156, 0.8435, 0.9363], ["O", 0.3461, 0.5116, 0.6893], ["O", 0.1928, 0.5302, 0.8093], ["O", 0.8396, 0.694, 0.9602], ["O", 0.6234, 0.0479, 0.8099], ["Sc", 0.7942, 0.3959, 0.7741], ["O", 0.7894, 0.5882, 0.745], ["O", 0.9738, 0.3066, 0.8507], ["Sc", 0.3412, 0.5186, 0.9335], ["Sc", 0.9712, 0.7121, 0.7754], ["Sc", 0.8438, 0.8456, 0.6685], ["Sc", 0.3271, 0.3252, 0.6679], ["Sc", 0.8333, 0.1539, 0.8232], ["O", 0.3131, 0.4671, 0.857], ["Sc", 0.6517, 0.5565, 0.7796], ["O", 0.6613, 0.1642, 0.685], ["O", 0.3413, 0.7059, 0.7468], ["O", 0.4756, 0.7081, 0.8176], ["Sc", 0.4334, 0.3011, 0.8158], ["Sc", 0.1203, 0.3048, 0.8746], ["O", 0.7742, 0.322, 0.7342], ["Al", 0.3331, 0.5015, 0.8191], ["O", 0.0094, 0.5456, 0.7606], ["O", 0.8265, 0.166, 0.9586], ["O", 0.3407, 0.1956, 0.9606], ["O", 0.1602, 0.0168, 0.9133], ["Sc", 0.998, 0.1653, 0.6685], ["O", 0.1233, 0.0787, 0.75], ["O", 0.9981, 0.4901, 0.9597], ["O", 0.1734, 0.3366, 0.6438], ["Sc", 0.5072, 0.3199, 0.9344], ["O", 0.6906, 0.3555, 0.6391], ["O", 0.001, 0.0075, 0.9598], ["Sc", 0.1728, 0.5159, 0.6679]]}, "structure_after_r2scan": {"lattice_angstrom": [[9.567, 5.524, 0.0], [-9.567, 5.524, 0.0], [0.0, 0.0, 46.625]], "sites_fractional": [["Ga", 0.0026, 0.5032, 0.602], ["Ga", 0.1668, 0.8338, 0.6014], ["Ga", 1.0, 0.0018, 0.6031], ["Ga", 0.1677, 0.3349, 0.603], ["Ga", 0.3328, 0.6667, 0.6014], ["Ga", 0.3356, 0.1711, 0.602], ["Ga", 0.5001, 0.4986, 0.6013], ["Ga", 0.6683, 0.8351, 0.6016], ["Ga", 0.503, 0.9987, 0.6016], ["Ga", 0.6689, 0.3344, 0.6], ["Ga", 0.8363, 0.6691, 0.6018], ["Ga", 0.8341, 0.1664, 0.6019], ["N", 0.1682, 0.6686, 0.5877], ["N", 0.3355, 0.0027, 0.5888], ["N", 0.1673, 0.1684, 0.5888], ["N", 0.3337, 0.4989, 0.5881], ["N", 0.5007, 0.8319, 0.5877], ["N", 0.5015, 0.3344, 0.5875], ["N", 0.6676, 0.6669, 0.5885], ["N", 0.8335, 0.0007, 0.5879], ["N", 0.668, 0.1665, 0.5878], ["N", 0.837, 0.5036, 0.5875], ["N", 0.0012, 0.8363, 0.5883], ["N", 0.0017, 0.3348, 0.5887], ["Ga", 0.1668, 0.6668, 0.5461], ["Ga", 0.3338, 0.0006, 0.5465], ["Ga", 0.1665, 0.1669, 0.5467], ["Ga", 0.333, 0.4995, 0.5463], ["Ga", 0.5001, 0.833, 0.5461], ["Ga", 0.4999, 0.3334, 0.5459], ["Ga", 0.6669, 0.6668, 0.5463], ["Ga", 0.8335, 0.0002, 0.5463], ["Ga", 0.667, 0.1663, 0.5461], ["Ga", 0.8345, 0.5011, 0.546], ["Ga", 0.0001, 0.834, 0.5464], ["Ga", 0.0005, 0.3336, 0.5466], ["N", 0.0, 0.5, 0.5323], ["N", 0.1667, 0.8333, 0.5323], ["N", 0.0, 0.0, 0.5323], ["N", 0.1667, 0.3333, 0.5323], ["N", 0.3333, 0.6667, 0.5323], ["N", 0.3333, 0.1667, 0.5323], ["N", 0.5, 0.5, 0.5323], ["N", 0.6667, 0.8333, 0.5323], ["N", 0.5, 0.0, 0.5323], ["N", 0.6667, 0.3333, 0.5323], ["N", 0.8333, 0.6667, 0.5323], ["N", 0.8333, 0.1667, 0.5323], ["Ga", 0.0, 0.5, 0.4904], ["Ga", 0.1667, 0.8333, 0.4904], ["Ga", 0.0, 0.0, 0.4904], ["Ga", 0.1667, 0.3333, 0.4904], ["Ga", 0.3333, 0.6667, 0.4904], ["Ga", 0.3333, 0.1667, 0.4904], ["Ga", 0.5, 0.5, 0.4904], ["Ga", 0.6667, 0.8333, 0.4904], ["Ga", 0.5, 0.0, 0.4904], ["Ga", 0.6667, 0.3333, 0.4904], ["Ga", 0.8333, 0.6667, 0.4904], ["Ga", 0.8333, 0.1667, 0.4904], ["N", 0.1667, 0.6667, 0.4766], ["N", 0.3333, 1.0, 0.4766], ["N", 0.1667, 0.1667, 0.4766], ["N", 0.3333, 0.5, 0.4766], ["N", 0.5, 0.8333, 0.4766], ["N", 0.5, 0.3333, 0.4766], ["N", 0.6667, 0.6667, 0.4766], ["N", 0.8333, 1.0, 0.4766], ["N", 0.6667, 0.1667, 0.4766], ["N", 0.8333, 0.5, 0.4766], ["N", 0.0, 0.8333, 0.4766], ["N", 1.0, 0.3333, 0.4766], ["Ga", 0.1667, 0.6667, 0.4347], ["Ga", 0.3333, 1.0, 0.4347], ["Ga", 0.1667, 0.1667, 0.4347], ["Ga", 0.3333, 0.5, 0.4347], ["Ga", 0.5, 0.8333, 0.4347], ["Ga", 0.5, 0.3333, 0.4347], ["Ga", 0.6667, 0.6667, 0.4347], ["Ga", 0.8333, 1.0, 0.4347], ["Ga", 0.6667, 0.1667, 0.4347], ["Ga", 0.8333, 0.5, 0.4347], ["Ga", 0.0, 0.8333, 0.4347], ["Ga", 1.0, 0.3333, 0.4347], ["N", 0.0, 0.5, 0.4209], ["N", 0.1667, 0.8333, 0.4209], ["N", 0.0, 0.0, 0.4209], ["N", 0.1667, 0.3333, 0.4209], ["N", 0.3333, 0.6667, 0.4209], ["N", 0.3333, 0.1667, 0.4209], ["N", 0.5, 0.5, 0.4209], ["N", 0.6667, 0.8333, 0.4209], ["N", 0.5, 0.0, 0.4209], ["N", 0.6667, 0.3333, 0.4209], ["N", 0.8333, 0.6667, 0.4209], ["N", 0.8333, 0.1667, 0.4209], ["Ga", 0.0, 0.5, 0.379], ["Ga", 0.1667, 0.8333, 0.379], ["Ga", 0.0, 0.0, 0.379], ["Ga", 0.1667, 0.3333, 0.379], ["Ga", 0.3333, 0.6667, 0.379], ["Ga", 0.3333, 0.1667, 0.379], ["Ga", 0.5, 0.5, 0.379], ["Ga", 0.6667, 0.8333, 0.379], ["Ga", 0.5, 0.0, 0.379], ["Ga", 0.6667, 0.3333, 0.379], ["Ga", 0.8333, 0.6667, 0.379], ["Ga", 0.8333, 0.1667, 0.379], ["N", 0.1667, 0.6667, 0.3652], ["N", 0.3333, 1.0, 0.3652], ["N", 0.1667, 0.1667, 0.3652], ["N", 0.3333, 0.5, 0.3652], ["N", 0.5, 0.8333, 0.3652], ["N", 0.5, 0.3333, 0.3652], ["N", 0.6667, 0.6667, 0.3652], ["N", 0.8333, 1.0, 0.3652], ["N", 0.6667, 0.1667, 0.3652], ["N", 0.8333, 0.5, 0.3652], ["N", 0.0, 0.8333, 0.3652], ["N", 1.0, 0.3333, 0.3652], ["H", 0.3333, 1.0, 0.3433], ["H", 0.1667, 0.1667, 0.3433], ["H", 0.3333, 0.5, 0.3433], ["H", 0.5, 0.8333, 0.3433], ["H", 0.6667, 0.6667, 0.3433], ["H", 0.6667, 0.1667, 0.3433], ["H", 0.8333, 0.5, 0.3433], ["H", 0.0, 0.8333, 0.3433], ["H", 1.0, 0.3333, 0.3433], ["Ga", 0.9995, 0.502, 0.997], ["Ga", 0.162, 0.8325, 0.002], ["Ga", 0.9971, 0.9983, 0.0003], ["Ga", 0.1678, 0.3329, 0.0008], ["Ga", 0.3331, 0.661, 0.0014], ["Ga", 0.3345, 0.1675, 0.9999], ["Ga", 0.4994, 0.497, 0.9993], ["Ga", 0.6661, 0.8318, 0.9993], ["Ga", 0.4981, 0.9969, 0.0026], ["Ga", 0.666, 0.3302, 0.9986], ["Ga", 0.8321, 0.6668, 0.9992], ["Ga", 0.8311, 0.1651, 0.9998], ["N", 0.1661, 0.6652, 0.0136], ["N", 0.3316, 0.9999, 0.0142], ["N", 0.1653, 0.1649, 0.0137], ["N", 0.3343, 0.4966, 0.0142], ["N", 0.4994, 0.8297, 0.0143], ["N", 0.502, 0.3333, 0.0136], ["N", 0.6643, 0.6642, 0.0135], ["N", 0.8318, 0.0, 0.0136], ["N", 0.6661, 0.1651, 0.0139], ["N", 0.8322, 0.4988, 0.0123], ["N", 0.9967, 0.8329, 0.0144], ["N", 0.999, 0.3331, 0.0127], ["Ga", 0.166, 0.6656, 0.0555], ["Ga", 0.333, 0.0005, 0.056], ["Ga", 0.1665, 0.1663, 0.0555], ["Ga", 0.334, 0.4995, 0.056], ["Ga", 0.5005, 0.8326, 0.0559], ["Ga", 0.5008, 0.3338, 0.0553], ["Ga", 0.6663, 0.6662, 0.0552], ["Ga", 0.833, 0.0001, 0.0555], ["Ga", 0.6673, 0.1673, 0.0557], ["Ga", 0.8334, 0.4998, 0.0546], ["Ga", 0.9989, 0.8332, 0.056], ["Ga", 0.9997, 0.3337, 0.055], ["N", 0.0, 0.5, 0.0694], ["N", 0.1667, 0.8333, 0.0694], ["N", 0.0, 0.0, 0.0694], ["N", 0.1667, 0.3333, 0.0694], ["N", 0.3333, 0.6667, 0.0694], ["N", 0.3333, 0.1667, 0.0694], ["N", 0.5, 0.5, 0.0694], ["N", 0.6667, 0.8333, 0.0694], ["N", 0.5, 0.0, 0.0694], ["N", 0.6667, 0.3333, 0.0694], ["N", 0.8333, 0.6667, 0.0694], ["N", 0.8333, 0.1667, 0.0694], ["Ga", 0.0, 0.5, 0.1114], ["Ga", 0.1667, 0.8333, 0.1114], ["Ga", 0.0, 0.0, 0.1114], ["Ga", 0.1667, 0.3333, 0.1114], ["Ga", 0.3333, 0.6667, 0.1114], ["Ga", 0.3333, 0.1667, 0.1114], ["Ga", 0.5, 0.5, 0.1114], ["Ga", 0.6667, 0.8333, 0.1114], ["Ga", 0.5, 0.0, 0.1114], ["Ga", 0.6667, 0.3333, 0.1114], ["Ga", 0.8333, 0.6667, 0.1114], ["Ga", 0.8333, 0.1667, 0.1114], ["N", 0.1667, 0.6667, 0.1251], ["N", 0.3333, 1.0, 0.1251], ["N", 0.1667, 0.1667, 0.1251], ["N", 0.3333, 0.5, 0.1251], ["N", 0.5, 0.8333, 0.1251], ["N", 0.5, 0.3333, 0.1251], ["N", 0.6667, 0.6667, 0.1251], ["N", 0.8333, 1.0, 0.1251], ["N", 0.6667, 0.1667, 0.1251], ["N", 0.8333, 0.5, 0.1251], ["N", 0.0, 0.8333, 0.1251], ["N", 1.0, 0.3333, 0.1251], ["Ga", 0.1667, 0.6667, 0.1671], ["Ga", 0.3333, 1.0, 0.1671], ["Ga", 0.1667, 0.1667, 0.1671], ["Ga", 0.3333, 0.5, 0.1671], ["Ga", 0.5, 0.8333, 0.1671], ["Ga", 0.5, 0.3333, 0.1671], ["Ga", 0.6667, 0.6667, 0.1671], ["Ga", 0.8333, 1.0, 0.1671], ["Ga", 0.6667, 0.1667, 0.1671], ["Ga", 0.8333, 0.5, 0.1671], ["Ga", 0.0, 0.8333, 0.1671], ["Ga", 1.0, 0.3333, 0.1671], ["N", 0.0, 0.5, 0.1808], ["N", 0.1667, 0.8333, 0.1808], ["N", 0.0, 0.0, 0.1808], ["N", 0.1667, 0.3333, 0.1808], ["N", 0.3333, 0.6667, 0.1808], ["N", 0.3333, 0.1667, 0.1808], ["N", 0.5, 0.5, 0.1808], ["N", 0.6667, 0.8333, 0.1808], ["N", 0.5, 0.0, 0.1808], ["N", 0.6667, 0.3333, 0.1808], ["N", 0.8333, 0.6667, 0.1808], ["N", 0.8333, 0.1667, 0.1808], ["Ga", 0.0, 0.5, 0.2228], ["Ga", 0.1667, 0.8333, 0.2228], ["Ga", 0.0, 0.0, 0.2228], ["Ga", 0.1667, 0.3333, 0.2228], ["Ga", 0.3333, 0.6667, 0.2228], ["Ga", 0.3333, 0.1667, 0.2228], ["Ga", 0.5, 0.5, 0.2228], ["Ga", 0.6667, 0.8333, 0.2228], ["Ga", 0.5, 0.0, 0.2228], ["Ga", 0.6667, 0.3333, 0.2228], ["Ga", 0.8333, 0.6667, 0.2228], ["Ga", 0.8333, 0.1667, 0.2228], ["N", 0.1667, 0.6667, 0.2365], ["N", 0.3333, 1.0, 0.2365], ["N", 0.1667, 0.1667, 0.2365], ["N", 0.3333, 0.5, 0.2365], ["N", 0.5, 0.8333, 0.2365], ["N", 0.5, 0.3333, 0.2365], ["N", 0.6667, 0.6667, 0.2365], ["N", 0.8333, 1.0, 0.2365], ["N", 0.6667, 0.1667, 0.2365], ["N", 0.8333, 0.5, 0.2365], ["N", 0.0, 0.8333, 0.2365], ["N", 1.0, 0.3333, 0.2365], ["H", 0.3333, 1.0, 0.2584], ["H", 0.1667, 0.1667, 0.2584], ["H", 0.3333, 0.5, 0.2584], ["H", 0.5, 0.8333, 0.2584], ["H", 0.6667, 0.6667, 0.2584], ["H", 0.6667, 0.1667, 0.2584], ["H", 0.8333, 0.5, 0.2584], ["H", 0.0, 0.8333, 0.2584], ["H", 1.0, 0.3333, 0.2584], ["Sc", 0.1689, 0.1624, 0.9376], ["Sc", 0.4809, 0.0665, 0.7851], ["O", 0.9899, 0.8347, 0.6913], ["O", 0.8449, 0.5076, 0.6861], ["O", 0.2957, 0.9616, 0.8604], ["O", 0.6672, 0.6545, 0.6889], ["O", 0.5151, 0.8731, 0.8608], ["Sc", 0.1327, 0.0127, 0.7122], ["O", 0.4864, 0.9775, 0.9629], ["O", 0.9919, 0.3519, 0.6891], ["Sc", 0.6298, 0.122, 0.9383], ["Sc", 0.3152, 0.8137, 0.9476], ["O", 0.9686, 0.6864, 0.9083], ["O", 0.0055, 0.1759, 0.9151], ["O", 0.1442, 0.1428, 0.8596], ["O", 0.7444, 0.7429, 0.7955], ["O", 0.084, 0.6831, 0.8111], ["O", 0.333, 0.6536, 0.9614], ["O", 0.5001, 0.4916, 0.6419], ["Sc", 0.2105, 0.6609, 0.7809], ["O", 0.1356, 0.6466, 0.6958], ["Al", 0.499, 0.8627, 0.8232], ["O", 0.1551, 0.8268, 0.9623], ["O", 0.9527, 0.536, 0.8659], ["O", 0.5044, 0.6402, 0.9076], ["O", 0.0268, 0.892, 0.8062], ["Sc", 0.0931, 0.612, 0.898], ["O", 0.4752, 0.0331, 0.7439], ["O", 0.3146, 0.0832, 0.8028], ["Sc", 0.6496, 0.9874, 0.6702], ["Sc", 0.0117, 0.3361, 0.9407], ["O", 0.8392, 0.6752, 0.642], ["O", 0.0096, 0.5104, 0.6418], ["O", 0.5739, 0.2908, 0.7839], ["O", 0.7534, 0.8827, 0.84], ["O", 0.6466, 0.4859, 0.9084], ["Sc", 0.477, 0.4642, 0.8776], ["O", 0.6626, 0.6387, 0.8613], ["O", 0.6822, 0.8348, 0.9603], ["O", 0.5227, 0.5038, 0.8145], ["Sc", 0.8279, 0.9978, 0.9339], ["O", 0.2766, 0.3155, 0.8028], ["O", 0.4974, 0.9859, 0.641], ["O", 0.1707, 0.8386, 0.6411], ["O", 0.8287, 0.0021, 0.687], ["Sc", 0.2815, 0.1222, 0.8795], ["O", 0.6623, 0.8307, 0.6418], ["O", 0.5098, 0.8054, 0.6931], ["Sc", 0.5815, 0.209, 0.7181], ["O", 0.3033, 0.9947, 0.6987], ["O", 0.5429, 0.5616, 0.7438], ["O", 0.3445, 0.1789, 0.6421], ["Sc", 0.016, 0.693, 0.6681], ["O", 0.4928, 0.1352, 0.9108], ["O", 0.6419, 0.2941, 0.9594], ["Sc", 0.3053, 0.8471, 0.7269], ["O", 0.1758, 0.3412, 0.9605], ["Sc", 0.447, 0.6467, 0.7225], ["Sc", 0.6753, 0.4968, 0.6625], ["Al", 0.6577, 0.5478, 0.719], ["O", 0.8325, 0.1693, 0.6418], ["O", 0.9797, 0.0054, 0.6418], ["Al", 0.6301, 0.6883, 0.8264], ["O", 0.5628, 0.3801, 0.7004], ["O", 0.3572, 0.8584, 0.8039], ["O", 0.6609, 0.9892, 0.9103], ["Sc", 0.9552, 0.4794, 0.7192], ["Sc", 0.823, 0.3259, 0.6636], ["O", 0.1652, 0.8081, 0.756], ["Sc", 0.3403, 0.0055, 0.657], ["Sc", 0.0045, 0.468, 0.8283], ["O", 0.1481, 0.4655, 0.9093], ["O", 0.8036, 0.8283, 0.9104], ["Sc", 0.8094, 0.5921, 0.8819], ["O", 0.498, 0.4966, 0.9587], ["O", 0.1641, 0.1794, 0.6896], ["Sc", 0.6485, 0.8206, 0.8828], ["Sc", 0.6696, 0.6665, 0.9382], ["O", 0.811, 0.5397, 0.7989], ["Sc", 0.2035, 0.8898, 0.822], ["Al", 0.8727, 0.9001, 0.8117], ["Sc", 0.4956, 0.6648, 0.6615], ["O", 0.8637, 0.3091, 0.8047], ["O", 0.2859, 0.7827, 0.9065], ["Sc", 0.1395, 0.1154, 0.7898], ["O", 0.3288, 0.6454, 0.6405], ["O", 0.3319, 0.3229, 0.9102], ["Sc", 0.4352, 0.955, 0.886], ["O", 0.9375, 0.0727, 0.8008], ["O", 0.4558, 0.2898, 0.8588], ["Sc", 0.0109, 0.8384, 0.9362], ["O", 0.3431, 0.5104, 0.6891], ["O", 0.1923, 0.5149, 0.8093], ["O", 0.8365, 0.6887, 0.9603], ["O", 0.6214, 0.0328, 0.81], ["Sc", 0.7932, 0.3812, 0.7753], ["O", 0.7903, 0.5831, 0.7446], ["O", 0.9721, 0.2885, 0.8515], ["Sc", 0.3386, 0.5139, 0.9333], ["Sc", 0.9684, 0.7008, 0.777], ["Sc", 0.8395, 0.8437, 0.6683], ["Sc", 0.3226, 0.3244, 0.6678], ["Sc", 0.8314, 0.1382, 0.8237], ["O", 0.3113, 0.4545, 0.8572], ["Sc", 0.6488, 0.5443, 0.7791], ["O", 0.6542, 0.1603, 0.6852], ["O", 0.3386, 0.6986, 0.7465], ["O", 0.4749, 0.6937, 0.8184], ["Sc", 0.4349, 0.2881, 0.8163], ["Sc", 0.1203, 0.2925, 0.8755], ["O", 0.7695, 0.316, 0.7344], ["Al", 0.3333, 0.4885, 0.8194], ["O", 0.0052, 0.5319, 0.7613], ["O", 0.823, 0.1623, 0.9588], ["O", 0.3375, 0.1903, 0.9611], ["O", 0.159, 0.0095, 0.9142], ["Sc", 0.9928, 0.1648, 0.6684], ["O", 0.126, 0.0682, 0.7504], ["O", 0.0012, 0.4905, 0.9581], ["O", 0.1695, 0.3354, 0.6437], ["Sc", 0.503, 0.314, 0.9346], ["O", 0.6864, 0.3533, 0.6389], ["O", 0.9976, 0.0028, 0.9601], ["Sc", 0.1679, 0.5144, 0.6682]]}, "definitions": "The barrier for holes is the channel's valence edge less the insulator's, and that for electrons is the insulator's conduction edge less the channel's. By our own rule, the glass's valence edge passes over one filled level for every 20 anions, which in oxides usually puts it 0.2 to 0.7 eV under the highest, and with nitrogen can put it further. Its conduction edge passes over up to as many empty levels that are spread over fewer than ten atoms.", "run_times": ["r²SCAN and HSE06 on the channel's crystal (4 atoms): 11 s on 16 vCPUs (Intel Xeon).", "melt, quench and vibrations of the glass with PET-MAD, 6 runs (105 atoms): 1,690 to 1,758 s each on 4 vCPUs (AMD EPYC).", "r²SCAN relaxation of the glass in the DFT code, 6 runs (105 atoms): 90 to 302 s each on 16 vCPUs (AMD EPYC, Intel Xeon).", "levels of the glass in the DFT code, once with HSE06 and twice with dielectric-dependent PBE0, 6 runs (105 atoms): 228 to 776 s each on 16 vCPUs (AMD EPYC, Intel Xeon).", "melt and quench of the insulator on the channel with PET-MAD, 10 runs (292 atoms): 810 to 1,954 s each on 16 vCPUs (AMD EPYC, Intel Xeon).", "r²SCAN relaxation of the stack in the DFT code, 10 runs (382 atoms): 311 to 629 s each on 16 vCPUs (AMD EPYC, Intel Xeon)."]}